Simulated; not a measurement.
{"formula": "ErPdBi", "space_group": "F-43m", "property": "relaxed structure and ground state", "method": {"name": "vdW-DF-cx", "program": "VASP 6.6.1", "in_general": "The crystal is relaxed with density functional theory in VASP, a plane-wave PAW code, using vdW-DF-cx, a nonlocal van der Waals functional, with spin. DFT starts from a learned potential's guess (PET-MAD or PET-OMat) where that lies near the starting structure, and from the starting structure too where the guess goes far. A few collinear magnetic orders are tried wherever a moment survives, and the relaxation keeps the starting symmetry unless such an order lowers it. All this is at 0 K, for perfectly ordered crystals, without zero-point energy, spin–orbit coupling or a Hubbard U. VASP gives the energies, forces and stresses, and our own optimiser moves the atoms and the cell, with the stress corrected for the finite cutoff.", "caveats": ["Holding 4f in the core can leave false steps in formation energy against La and Lu, which keep it in the valence. We haven't measured them in vdW-DF-cx. A frozen 4f shell overstates the lanthanides' contraction. In our r²SCAN tests against measured cells, insulators' volumes were typically 2% too large with Pr or Nd and 1 to 2% too small with Dy to Tm, against 0.5% too large with Y, La or Lu.", "Our PAW files hold the 4f electrons of Er in the core, as those of a trivalent ion, so its 4f moments and levels are left out unless a method treats that shell by name."]}, "notes": ["Er is calculated as trivalent, with its 4f electrons held in the core, so their moment and levels are left out.", "Holding 4f in the core can leave false steps in formation energy against La and Lu, which keep it in the valence. We haven't measured them in vdW-DF-cx. A frozen 4f shell overstates the lanthanides' contraction. In our r²SCAN tests against measured cells, insulators' volumes were typically 2% too large with Pr or Nd and 1 to 2% too small with Dy to Tm, against 0.5% too large with Y, La or Lu."], "structure": {"cell": {"a": 6.597}, "sites": [["Er", "4a", 0, 0, 0], ["Pd", "4c", 0.25, 0.25, 0.25], ["Bi", "4b", 0.5, 0.5, 0.5]], "relaxed_in": "vdW-DF-cx", "starting_structure": "a calculated one from the Materials Project", "before_relaxation": {"space_group": "F-43m", "cell": {"a": 6.642}, "sites": [["Er", "4a", 0, 0, 0], ["Pd", "4c", 0.25, 0.25, 0.25], ["Bi", "4b", 0.5, 0.5, 0.5]]}}, "values": {"volume_Å3_per_atom": 23.93, "density_g_per_cm3": 11.17, "formation_energy_eV_per_atom": -0.941, "band_gap_eV": 0.0, "magnetic_order_without_4f_moments": "none"}, "notes_on_the_results": {"notes": ["Relaxed ErPdBi: space group F-43m, 3 atoms in the primitive cell, 23.93 Å³ per atom, 11.17 g/cm³", "Neighbours: Er has 4 Pd at 2.86 Å and 6 Bi at 3.30 Å. Pd has 4 Er at 2.86 Å and 4 Bi at 2.86 Å. Bi has 4 Pd at 2.86 Å and 6 Er at 3.30 Å.", "Formation energy: −0.941 eV per atom, from hcp Er (space group P6_3/mmc), fcc Pd (space group Fm-3m) and rhombohedral Bi (space group R-3m).", "Magnetism: no moments. No lower state came from starting with parallel spins. Er's 4f moment is left out, since its 4f electrons are held in the core.", "Band gap (vdW-DF-cx): none, or under 0.05 eV, as the valence and conduction bands touch or nearly do. The density of states at the Fermi level, averaged over about 0.1 eV, is 0.02 per eV per atom."]}, "run_times": {"this_calculation": ["The learned potential PET-OMat, first guess at the structure, which DFT may not use (3 atoms): 15 s on 4 vCPUs (AMD EPYC).", "VASP, vdW-DF-cx single point, 3 runs (3 atoms, light settings): from 23 s (7×7×7 k-mesh) to 40 s (7×7×7 k-mesh, spin-polarised) on 16 vCPUs (AMD EPYC), summing to 95 s.", "The learned potential PET-OMat, finite-difference Hessian to precondition DFT's relaxation, 2 runs (3 atoms): 9 s each on 4 vCPUs (AMD EPYC).", "VASP, vdW-DF-cx relaxation, 2 runs (3 atoms, 3 steps): 61 s (7×7×7 k-mesh) and 88 s (12×12×12 k-mesh) on 16 vCPUs.", "VASP, vdW-DF-cx single point with band energies (3 atoms, 9×9×9 k-mesh, bands at 265 k-points): 74 s on 16 vCPUs (AMD EPYC).", "Together these used 87 vCPU-minutes."]}}